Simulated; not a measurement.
{"formula": "Hf7TiO16", "space_group": "P1", "property": "point defect", "of": {"defect": "Al on Ti's site"}, "method": {"name": "r²SCAN supercell at one k-point, searched from several starting structures in PBEsol, relaxed in VASP, given its energies by single points in our DFT code, corrected for its size, and set against HSE06's band edges", "program": "VASP 6.6.1 for the supercells' structures, with our DFT code for their energies, our DFT code for the band edges and the permittivity, and pydefect 0.10.1 for the correction", "known_error": "Twenty-four acceptors' levels were 0.26 eV from measured ones on average, and mostly too deep; formation energies were 0.5 eV off for Schottky and Frenkel pairs, nearly all in halides, and a like calculation of neutral oxygen vacancies was 0.8 eV off. All those tests but the oxygen vacancies' had VASP's energies for the supercells, and not our DFT code's. The cells weren't relaxed again in our DFT code, which would usually change the energies only slightly. A capture's relaxation and emission peak are more sensitive to that."}, "notes": ["Charges from +3 to −1 were calculated, in a supercell of 96 atoms whose images lie 10.1 Å apart. There, at one mean-value k-point, away from Γ, VASP relaxed 14 defect structures with PBEsol, and then, with r²SCAN, the best at each charge that the defect held. A relaxation stops, often at its first step in the second functional, once it is predicted to gain under 4 meV more in the first or 8 meV in the second, and that gain is counted. One that runs out of steps may have up to 50 meV left. The size correction (after Kumagai and Oba) uses a static permittivity of 22 to 30 by axis.", "Its structure at a charge of +1 isn't described here, and may differ by bonds that are broken or made. Only the nearest neighbours are listed, so longer bonds may be left out. In such a compound of Ti, HSE06's gap may be too wide as well as too narrow, and the levels' depths err with it. The edges' error also passes into the formation energies of charged states, and of those with a shallow or localised carrier.", "The remaining notes are on the crystal's structure and ground state.", "In a wide-gap oxide of Ti, V, Nb, Ta, Mo or W, the gap in r²SCAN is typically 0 to 15% below the measured edge of absorption, by our tests."], "caution": "Some of these results are doubtful; see the notes after them.", "values": {"host_band_gap_eV": 4.75, "stable_charges": null, "transition_levels": [{"charges": "+2/+1", "above_valence_band_eV": null, "below_conduction_band_eV": null}, {"charges": "+1/0", "above_valence_band_eV": null, "below_conduction_band_eV": null}, {"charges": "0/-1", "above_valence_band_eV": null, "below_conduction_band_eV": null}], "formation_energy_with_fermi_level_at_valence_band_top_eV": {"+2": null, "+1": null, "0": 2.15, "-1": 3.2}, "formation_energy_with_fermi_level_in_mid_gap_eV": 0.83, "growth_for_these_energies": {"favours_the_defect": "most", "chemical_potentials_from_elements_at_0_K_eV": {"Al": -6.62, "Ti": -7.78}, "in_equilibrium_with": ["the phases into which the crystal would decompose, in its place", "O₂ gas at 1000 K and 1 bar", "solid HfO₂ from the Materials Project", "solid Al₂O₃ from the Materials Project"]}, "unpaired_electrons": {"+2": null, "+1": 0, "0": 1, "-1": 0}, "capture_of_a_carrier": {"charge_before": 0, "captures": "electron", "zero_phonon_line_eV": 3.69, "relaxation_energy_eV": 1.32, "mean_phonon_energy_meV": 52, "huang_rhys_factor": 25.3, "classical_barrier_to_nonradiative_capture_eV": 1.06, "emission_peak_if_radiative_eV": 2.37, "emission_width_at_300_K_eV": 0.71}}, "structure": {"cell": {"a": 7.06, "b": 7.124, "c": 7.235, "alpha": 118.87, "beta": 119.17, "gamma": 90.49}, "sites": [["Hf", "1a", 0, 0, 0], ["Hf", "1a", 0.0075, 0.5163, 0.0634], ["Hf", "1a", 0.0269, 0.5351, 0.5632], ["Hf", "1a", 0.4781, 0.4805, 0.4979], ["Hf", "1a", 0.4913, 0.5043, 0.9958], ["Hf", "1a", 0.5164, 0.0303, 0.5565], ["Hf", "1a", 0.9709, 0.9864, 0.4948], ["Ti", "1a", 0.5167, 0.0335, 0.071], ["O", "1a", 0.0901, 0.3517, 0.2545], ["O", "1a", 0.1578, 0.5201, 0.8902], ["O", "1a", 0.1704, 0.915, 0.8098], ["O", "1a", 0.2937, 0.1664, 0.6597], ["O", "1a", 0.3516, 0.706, 0.3921], ["O", "1a", 0.3646, 0.1249, 0.3001], ["O", "1a", 0.3793, 0.6273, 0.7487], ["O", "1a", 0.4819, 0.3355, 0.1593], ["O", "1a", 0.5891, 0.8594, 0.2433], ["O", "1a", 0.6491, 0.0246, 0.9026], ["O", "1a", 0.6568, 0.4096, 0.7998], ["O", "1a", 0.8001, 0.6686, 0.6678], ["O", "1a", 0.8363, 0.2129, 0.3938], ["O", "1a", 0.8638, 0.6293, 0.3029], ["O", "1a", 0.8755, 0.1294, 0.7555], ["O", "1a", 0.9851, 0.8443, 0.1669]], "relaxed_in": "r²SCAN", "starting_structure": "an ordered model of a disordered alloy, made by putting other elements into a structure from the Materials Project or the Crystallography Open Database and relaxing it with the learned potential PET-OMat"}, "ground_state": {"method": "r²SCAN", "program": "our DFT code", "energy_above_hull_meV_per_atom": 38, "magnetic_order": "none"}, "notes_on_the_results": {"notes": ["Aligned by the mean electrostatic potential, HSE06's valence-band top lies 0.70 eV below r²SCAN's, and its conduction-band bottom 0.61 eV above r²SCAN's, whose gap is 3.43 eV with the supercell's settings. These values leave out spin–orbit coupling, which hardly changes the ground state's gap. Unless it is said below, a deep level stays put while those edges move, so its depth changes by that edge's shift.", "The formation energies and levels are from single points in our DFT code with r²SCAN, at the same k-point, on the structures that VASP relaxed: the perfect cell's and the defect's at charges of +3, +2, +1, 0 and −1. The elements' energies are our DFT code's too, as the chemical potentials are. The structures, the spins, the orbitals that decide which states count and the relaxation that follows a capture are VASP's. So are r²SCAN's own gap and band edges above, and the energy by which the perfect crystal traps a carrier, which therefore compares only roughly with the energies here.", "At a charge of −1, it has 6 O at 1.90 to 2.13 Å, where Ti had 6 O at 1.84 to 2.24 Å. At a charge of 0, with one unpaired electron and 66% of the atoms' spin on one O, it has 6 O at 1.91 to 1.98 Å, where Ti had 6 O at 1.84 to 2.24 Å, and lies 0.3 Å off the site. At a charge of +2, with one unpaired electron and 64% of the atoms' spin on two O, it has 6 O at 1.82 to 2.00 Å, where Ti had 6 O at 1.84 to 2.24 Å, and lies 0.4 Å off the site, and one O atom has moved 1.1 Å off its site.", "These energies put the crystal 38 meV per atom above its competing phases of other formulas, so it is taken as level with them, which narrows the chemical potentials' range or fixes them.", "At a charge of 0 the defect can capture an electron from the conduction-band bottom, which frees 3.69 eV. The atoms then move, by 3.0 amu^½ Å in mass-weighted distance, and give 1.32 eV to phonons, so the emission peaks at 2.37 eV. Of that relaxation, 0.34 eV is the correction for the cell's size, mostly for the ions' polarisation beyond it. The motion and its forces are only those within the cell. By the forces that set off that motion, the phonons' mean energy is 52 meV, and so the Huang–Rhys factor is 25. That makes the band 0.62 eV wide at half its height in the cold, and 0.71 eV at 300 K. The two states' parabolas cross 1.1 eV up, which is the classical barrier to capture without light. Any error in HSE06's gap passes into these energies. Stiff modes rule the phonons' mean energy, so the Huang–Rhys factor is a lower bound. The electron is taken from its band's edge, though by this method it first traps itself in this crystal, by 0.85 eV, which would lower the zero-phonon line by as much. In our tests in GaN, this method's emission peaks were 0.15 to 0.9 eV too low.", "The closed shell at a charge of +1 came out unstable beside a stable open one, from whose structure it wasn't started. So a lower form or spin of it may have been missed, and its energy and levels aren't settled.", "These numbers aren't settled, and are only for information. With the Fermi level at the valence-band top, the formation energy came out at 1.88 eV at a charge of +1.", "O₂ is taken as no richer than at 1000 K and 1 bar, and all else is at 0 K. With the Fermi level less than 1.55 eV below the conduction-band bottom its energy is below zero, so it would form until it had pushed the Fermi level back.", "With two or more holes, this defect may have a lower structure than the search found, since two O atoms can then bond, and not every pair was tried. So the values that this is likeliest to change aren't given, and the others are for the structures that were found."]}, "run_times": {"this_property": ["Our DFT code, r²SCAN single point (24 atoms, 48 k-points): 14 s on 16 vCPUs (AMD EPYC).", "Our DFT code, r²SCAN single point, 6 runs (96 atoms, 1 k-point): from 54 s (charged cell) to 3.5 min (spin-polarised) on 4 vCPUs (Intel Xeon), summing to 11 min.", "Our DFT code, HSE06 single point with band energies (24 atoms, 3×3×3 k-mesh, bands at 2 k-points): 3.2 min on 16 vCPUs (AMD EPYC).", "Our DFT code, r²SCAN single point with band energies (24 atoms, 4×4×4 k-mesh, bands at 4 k-points): 16 s on 16 vCPUs (AMD EPYC).", "Our DFT code, r²SCAN DFPT Γ-point phonons, permittivity and Born charges with their ground state (24 atoms, 48 k-points, further k-points of its own for the field's response): 3.3 min on 16 vCPUs (AMD EPYC).", "pydefect, finite-size charge corrections, 17 runs: 2 to 4 s each on 4 vCPUs, summing to 43 s.", "Its runs, timed or not, include those on the perfect crystal, and any on an element, but not those behind its hull of competing phases."]}}